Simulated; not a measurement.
{"formula": "LiTi2O4", "space_group": "Fd-3m", "property": "a calculation that gave no result", "of": "the elastic constants, and the bulk, shear and Young's moduli, in a hybrid", "method": {"name": "small strains in a hybrid, starting from the crystal as relaxed in r²SCAN0", "program": "The DFT code and perhaps", "in_general": "The crystal is strained slightly along each independent direction, in the hybrid that relaxed it and its own magnetic order. Each cell's atoms are relaxed on a coarse k-mesh, and r²SCAN's change of stress on a fine one corrects for that, except in a magnetic or correlated insulator, or where a strain nearly closes r²SCAN's gap. The moduli are Hill's means at 0 K. The DFT code relaxes the crystal and each strained cell's atoms, and gives the stresses. Our own scripts combine them and fit the constants."}, "notes": ["Its times may leave out other runs that it had begun."], "structure": {"origin_choice": 2, "cell": {"a": 8.407}, "sites": [["Li", "8a", 0.125, 0.125, 0.125], ["Ti", "16d", 0.5, 0.5, 0.5], ["O", "32e", 0.2634, 0.2634, 0.2634]], "relaxed_in": "r²SCAN0", "starting_structure": "a measured one from the Crystallography Open Database"}, "notes_on_the_results": {"notes": ["It was stopped before it finished."]}, "run_times": {"this_calculation": ["r²SCAN0 relaxation in a fixed cell for the elastic constants, 6 runs (28 atoms, 48 k-points, spin-polarised): from 66 min (8 steps) to 5.0 h (17 steps) on 16 vCPUs, summing to 13 h.", "r²SCAN0 relaxation in a fixed cell for the elastic constants, unfinished (28 atoms, 48 k-points, spin-polarised): 9.7 h on 16 vCPUs (Intel Xeon).", "Together these used 370 vCPU-hours."]}}